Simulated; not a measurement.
{"formula": "SrPt(SO4)2", "space_group": "C2/m", "property": "band gap", "method": {"name": "HSE06, without phonons or spin–orbit coupling, but for the values that name the coupling", "program": "dft", "known_error": "We have no test on such crystals, and in our tests on nine compounds of Pd, Pt or Ir without moments, none an oxide, fluoride or chloride, HSE06 missed the measured gap by 0.3 eV on average, either way."}, "notes": ["If this gap lies between the filled and the empty d levels of Pt, excitations within that shell can absorb light far below it.", "HSE06's band edges were sought on its k-mesh, at points where the ground state's bands lie at or near their edges, and where its own levels pointed to a narrower gap. So a place that symmetry doesn't fix is usually taken from those bands, and is only rough.", "The change that spin–orbit coupling makes to the gap is from HSE06 made self-consistent with it.", "Coordinates of k are in the reciprocal axes of the conventional cell."], "values": {"band_gap_eV": 3.83, "gap_type": "direct", "valence_top_at": "near k = (0.03, 0.5, −0.5)", "conduction_bottom_at": "near k = (0.03, 0.5, −0.5)", "least_direct_gap_eV": 3.83, "band_gap_with_spin_orbit_eV": 3.76, "least_direct_gap_with_spin_orbit_eV": 3.76}, "structure": {"cell": {"a": 10.082, "b": 5.014, "c": 7.815, "beta": 118.44}, "sites": [["Sr", "2a", 0, 0, 0], ["Pt", "2c", 0, 0, 0.5], ["S", "4i", 0.3992, 0, 0.216], ["O", "4i", 0.2753, 0, 0.2596], ["O", "4i", 0.3577, 0, 0.0092], ["O", "8j", 0.0001, 0.2576, 0.6986]], "relaxed_in": "r²SCAN", "starting_structure": "a calculated one from the Alexandria database"}, "ground_state": {"method": "r²SCAN", "program": "dft", "energy_above_hull_meV_per_atom": 32, "band_gap_eV": 2.3, "band_gap_with_spin_orbit_eV": 2.22, "magnetic_order": "none"}, "notes_on_the_results": {"notes": ["The valence bands are as high at the zone-boundary point k = (0.5, 0.5, −0.5), to within 0.01 eV."]}, "run_times": {"this_property": ["HSE06 single point with band energies, 2 runs (12 atoms): 15 s (30 k-points, bands at 3 k-points) and 24 s (60 k-points, bands at 6 k-points) on 16 vCPUs (AMD EPYC).", "HSE06+SOC single point with band energies (12 atoms, 30 k-points, bands at 3 k-points): 95 s on 16 vCPUs (AMD EPYC).", "Together these used 36 vCPU-minutes."]}}